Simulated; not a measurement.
{"formula": "CdZn4Se5", "space_group": "R3m", "property": "barrier to an ion's migration", "of": {"ion": "Zn", "charge": 2, "mechanism": "interstitial", "path": "the easiest that leads in all three directions"}, "method": {"name": "r²SCAN in a supercell, on paths from nudged elastic bands in the learned potential PET-MAD", "program": "The DFT code, with UPET 0.3.1 and ASE 3.30 for the paths", "known_error": "For insulators' own interstitials we have compared only four barriers with measurements, and plain r²SCAN was 0.2 to 0.4 eV too low for F in three fluorites, and 0.06 for Ag in AgBr; the highest of those barriers is about 1.0 eV."}, "notes": ["The barrier is the least energy, above the lowest form of one isolated interstitial, at which the hops that were found join into one network in three directions. The energy to make the interstitial, its binding to other defects, and zero-point motion are left out.", "The supercell has 70 atoms and repeats every 10.7 Å, with the crystal's lattice held. The interstitial is made by adding Zn²⁺, against a uniform background charge, so no polaron goes with it.", "The potential's own figures, the hops' lengths and the size corrections come from structures that the learned potential PET-MAD relaxed and DFT didn't. The potential was trained on r²SCAN, and has no notion of charge.", "Each energy has its own size correction, for the strain between the defect and its periodic copies, which the potential finds in a cell of 280 atoms.", "The search follows a limited number of forms and hops, and can miss a lower path.", "Fixed settings of the search for hops, unless a run says otherwise: BFGS relaxes the defect's forms to 0.015 eV/Å or for 150 steps, whichever comes first. Each hop is first relaxed halfway along, in up to 5 of the roomiest ways past the atoms in between. Only hops that may bear on a barrier, and a few more, get a band, by one of those ways. Another way gets one only if its middle lies below that band's top, so a lower way can be missed. A band starts with 5 to 9 images between its ends, and has springs of 1 eV/Å² and the improved tangent. FIRE moves it to 0.3 eV/Å or for 25 steps, and then, with its top image climbing and looser limits for the others, to 0.04 eV/Å or for 80 steps. A band that passes a resting place is split there. A top image that hasn't settled is then moved on its own, by BFGS. A hop is given up if its ends relax to other places, if over 0.12 eV/Å is left on its top image, or if an atom jumps over 2.2 Å between images. In a larger cell BFGS relaxes each form and saddle to 0.01 eV/Å or for 110 steps, with a saddle kept from moving along its unstable mode, or along its band if none is found. It counts as lost there if its fastest atom's distance to one of its 4 nearest neighbours changes by over 0.3 Å. Any band still running 120 minutes into the search is stopped, and so is any relaxation at 180 minutes.", "Fixed settings of the denser bands in PET-MAD: up to 12 hops that still have no saddle, and may decide the easiest path or the barrier that was asked for, get such bands from two starts, and keep the lower. Those have 7 to 35 images between their ends, whatever number the run has set, and springs of 5 eV/Å². FIRE moves them whole for up to 250 steps, and only then do their top images climb, by BFGS. They are given up 220 minutes into the search, and in this potential the search's other two limits on time are 180 minutes longer than usual.", "Fixed settings of DFT's correction of a hop: it takes up to 10 quasi-Newton steps, which start from the potential's force constants and move no atom over 0.2 Å. They end once the next is predicted to change the energy by under 0.02 eV, or 0.06 after the last that is allowed, and that change is added. A saddle whose first forces reach 0.15 eV/Å (rms) is also tested by a step off it, if any step is left.", "The remaining notes are on the crystal's structure and ground state.", "The gap in r²SCAN is typically 20 to 30% too narrow, by our tests."], "caution": "The crystal's structure or ground state is in some doubt; see the notes after the results.", "structure": {"cell": {"a": 4.061, "c": 50.14}, "sites": [["Cd", "3a", 0, 0, 0], ["Zn", "3a", 0, 0, 0.1979], ["Zn", "3a", 0, 0, 0.4018], ["Zn", "3a", 0, 0, 0.5958], ["Zn", "3a", 0, 0, 0.7998], ["Se", "3a", 0, 0, 0.0526], ["Se", "3a", 0, 0, 0.2468], ["Se", "3a", 0, 0, 0.4507], ["Se", "3a", 0, 0, 0.6445], ["Se", "3a", 0, 0, 0.8487]], "relaxed_in": "r²SCAN", "starting_structure": "a calculated one from the Alexandria database"}, "values": {"barrier_in_all_three_directions_eV": 1.54, "hops_calculated_in_DFT": [{"between": "form B and form C", "length_Å": 4.0, "saddle_above_the_lowest_form_eV": 1.23}, {"between": "form A and form D", "length_Å": 4.11, "saddle_above_the_lowest_form_eV": 1.38}, {"between": "form C and form D", "atoms_move_by_Å": [5.13, 2.87], "saddle_above_the_lowest_form_eV": 1.54}], "neighbours_of_the_ion_that_moves_farthest": {"at_the_limiting_saddle": "3 Se at 2.31 to 2.53 Å and 1 Zn at 2.54 Å", "nearest_other_atom_there": "Zn at 3.07 Å", "nearest_Se_there_had_they_not_moved": "2.08 to 2.57 Å", "nearest_Se_when_it_is_on_its_lattice_site": "4 at 2.47 Å"}, "size_correction_in_the_barrier_eV": 0.06, "by_the_learned_potential_alone": {"barrier_in_all_three_directions_eV": 1.46, "energies_along_the_limiting_hop_without_size_correction_eV": [0.54, 1.02, 1.05, 1.4, 1.34, 1.17, 1.04, 1.19, 1.12, 0.89, 0.6], "limiting_hop_bows_by_Å": 0.3}}, "ground_state": {"method": "r²SCAN", "program": "dft", "energy_above_hull_meV_per_atom": 17, "magnetic_order": "none"}, "notes_on_the_results": {"notes": ["As the potential relaxes it, without DFT, the interstitial can rest in several forms. Form A is at (0.00, 0.00, 0.30), with 4 Se at 2.44 to 2.49 Å, 3 Cd at 3.16 Å and 3 Zn at 3.06 Å. Form B, which is 0.50 eV higher, is at (0.67, 0.33, 0.23), with 4 Se at 2.47 Å and 6 Zn at 2.99 Å. Form C, which is 0.56 eV higher, is at (0.33, 0.67, 0.17), with 4 Se at 2.48 Å and 6 Zn at 2.99 Å. Form D, which is 0.64 eV higher, is at (0.67, 0.33, 0.03), with 4 Se at 2.48 to 2.55 Å, 3 Cd at 3.05 Å and 3 Zn at 3.13 Å.", "For the interstitial, DFT's energy is that of a structure which the potential relaxed and DFT didn't, since DFT's forces on it were already small. The path also needs 1 other kind of hop, with a lower saddle, which this calculation left to the potential. The search sought no hop to a further resting place, which the potential alone puts 0.99 eV above the lowest form in the cell of 70 atoms. That is below the potential's own top for the 1.54 eV hop, so a path by way of it might be lower.", "In the potential, and before any correction for the cell's size, the limiting hop has a resting place on the way, 0.35 eV below the saddle.", "On the potential's interstitial and saddle, r²SCAN found forces of 0.08 eV/Å (rms). Relaxing the saddle in r²SCAN moved atoms by up to 0.07 Å. That took 1 step for the saddle.", "Of 33 candidate hops, the potential has a finished band for 26. The search dropped 6 of the 33 beforehand, for lying over about 5 eV halfway or for sliding to another resting place. With no correction for the cell's size, it has the limiting hop's top at 1.40 eV. The lowest hops that this calculation left to the potential are one from form A to form A, of 4.06 Å along a, with its top at 0.71 eV; one from form A to form B, of 4.05 Å, at 0.96 eV; one from form A to form A, in which 2 atoms move together, by 2.91 and 2.91 Å, at 1.02 eV. Those with no finished band include one from form B to form C, in which 2 atoms move, by 2.86 and 2.83 Å, whose roughly relaxed middle lies at 1.47 eV.", "The easiest path, which crosses the crystal in the ab plane, takes 0.76 eV, by a calculation that rests partly on structures which only the potential relaxed.", "In the supercell the potential has 0.71 eV for the saddle that limits its own easiest path, and on the same structures, with no atom moved, a second potential, PET-OMat, has 0.44 eV.", "The remaining notes are on the crystal's structure and ground state.", "Another structure of this formula, one from the Materials Project in space group I-4m2, lies 8 meV per atom below the crystal."]}, "run_times": {"this_property": ["The learned potential PET-MAD, relaxations and nudged elastic bands for an interstitial's hops, then single points of the smaller cell in PET-OMat (71 atoms, at least 26 paths, minima and saddles relaxed again with 281 atoms): 3.2 h on 16 vCPUs (AMD EPYC).", "The learned potential PET-MAD, finite-difference Hessian to precondition DFT's steps, 4 runs (71 atoms): 38 to 45 s each on 4 vCPUs, summing to 2.7 min.", "r²SCAN single point, 9 runs (71 atoms, 1 k-point, charged cell): 39 to 56 s each on 4 vCPUs (AMD EPYC), summing to 7.0 min.", "Together these used 52 vCPU-hours."]}}